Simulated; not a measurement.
{"formula": "CaNb2O6", "space_group": "C2/m", "property": "dielectric response", "method": {"name": "r²SCAN perturbation theory, at 0 K", "program": "dft", "known_error": "In our tests against measurements, in r²SCAN, electronic permittivities under 5, in transition metals' compounds, were typically 10% off (4 crystals), and static ones under 20 were 4% off (85, mostly measured at room temperature)."}, "notes": ["The indices and the reflectance, at normal incidence, hold well below the gap and above the vibrations, and the polarisability is by Clausius and Mossotti's relation. A single permittivity is a mean over directions, and the single index and the reflectance follow from the mean electronic permittivity. The principal indices are listed lowest first, and the birefringence is their spread.", "Tensors have x along a and y in the plane of a and b, and a Born tensor is that of the atom at its site's listed position, with a row for each direction of the field. An element's sites are numbered in the structure's order.", "The listed frequencies are harmonic, at Γ and transverse, with each degenerate set given once. Stability away from Γ wasn't calculated.", "The remaining notes are on the crystal's structure and ground state.", "In a wide-gap oxide of Ti, V, Nb, Ta, Mo or W, the gap in r²SCAN is typically 0 to 15% below the measured edge of absorption, by our tests."], "values": {"static_permittivity": 15.0, "electronic_permittivity": 3.96, "ionic_permittivity": 11.1, "refractive_index": 1.99, "principal_refractive_indices": [1.865, 2.041, 2.059], "birefringence": 0.194, "reflectance_below_the_gap": 0.11, "electronic_polarisability_Å3_per_formula_unit": 14.7, "static_permittivity_tensor": [[17.6, 0, 3.7], [0, 17.3, 0], [3.7, 0, 10.2]], "electronic_permittivity_tensor": [[4.14, 0, 0.26], [0, 4.16, 0], [0.26, 0, 3.58]], "born_charges_e": [{"site": "Ca", "mean": 2.77, "tensor": [[2.75, 0, -0.37], [0, 2.43, 0], [0.39, 0, 3.12]]}, {"site": "Nb", "mean": 5.54, "tensor": [[5.96, 0, 0.98], [0, 6.36, 0], [0.51, 0, 4.3]]}, {"site": "O1", "mean": -2.15, "tensor": [[-3.65, 0, -0.1], [0, -1.02, 0], [-0.11, 0, -1.79]]}, {"site": "O2", "mean": -2.69, "tensor": [[-1.89, 0, 0.53], [0, -4.98, 0], [0.56, 0, -1.18]]}, {"site": "O3", "mean": -2.09, "tensor": [[-1.8, 0, -1.23], [0, -1.58, 0], [-1.16, 0, -2.89]]}], "infrared_active_frequencies_cm-1": [146, 160, 206, 243, 256, 286, 301, 379, 489, 516, 697, 809], "permittivity_that_each_adds": [0.07, 1.47, 2.4, 0.48, 1.92, 0.84, 0.9, 0.18, 0.45, 1.48, 0.7, 0.17], "other_optical_frequencies_cm-1": [144, 160, 205, 215, 263, 303, 313, 458, 487, 663, 743, 862], "highest_polar_longitudinal_frequency_cm-1": 898}, "measured": ["Measured on CaNb2O6 (Pbcn): highest zone-centre phonon 904 cm⁻¹ (powder, FT-Raman at room temperature).", "Measured on CaNb2O6 (fersmite, Pbcn): refractive index 2.07 (at 589 nm, least principal value, natural mineral, about 6 wt% rare-earth oxides and 2 wt% TiO2).", "Measured on CaNb2O6 (Pbcn): refractive index 2.1 (along b, immersion in S-Se melts).", "Measured on CaNb2O6 (Pbcn): refractive index 2.19 (along c, immersion in S-Se melts).", "Measured on CaNb2O6 (Pbcn): static permittivity 22.8 (298 K, component 11, at 5-500 kHz)."], "structure": {"cell": {"a": 9.99, "b": 3.816, "c": 7.229, "beta": 115.86}, "sites": [["Ca", "2a", 0, 0, 0], ["Nb", "4i", 0.1799, 0, 0.6305], ["O", "4i", 0.0182, 0, 0.6888], ["O", "4i", 0.2994, 0, 0.432], ["O", "4i", 0.3377, 0, 0.8804]], "relaxed_in": "r²SCAN", "starting_structure": "a calculated one from the Alexandria database"}, "ground_state": {"method": "r²SCAN", "program": "dft", "energy_above_hull_meV_per_atom": 16, "magnetic_order": "none"}, "notes_on_the_results": {"notes": ["Of the 11.1 that the ions add to the mean permittivity, 2.40 comes from the vibration at 206 cm⁻¹ (kinetic energy 69% O and 29% Ca), 1.92 from that at 256 cm⁻¹ (81% O and 14% Nb) and 1.48 from that at 516 cm⁻¹ (93% O). The lowest vibration that adds 0.1 or more is at 160 cm⁻¹ (68% Ca and 26% O), and adds 1.47. The polar vibrations' mean frequency, weighted by what each adds and taken over inverse squares, is 246 cm⁻¹.", "The lowest optical vibration's kinetic energy is 92% Nb, and the highest one's 90% O and 10% Nb.", "The structure's symmetry forbids piezoelectricity.", "The remaining notes are on the crystal's structure and ground state.", "The crystal lies 16 meV per atom above another structure of this formula, a measured one (COD 9000191) in space group Pbcn."]}, "run_times": {"this_property": ["r²SCAN DFPT Γ-point phonons, permittivity and Born charges with their ground state (9 atoms, 72 k-points, further k-points of its own for the field's response): 18 s on 16 vCPUs (AMD EPYC)."]}}